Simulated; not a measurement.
{"formula": "PmCu3S3", "space_group": "R-3", "property": "refractive index and optical absorption", "method": {"name": "r²SCAN by independent particles, moved to HSE06's gap, without excitons, local fields, phonons or spin–orbit coupling", "program": "our DFT code", "known_error": "We have no test with 4f electrons held in the core, and in our tests on 54 other crystals with direct gaps over 1.2 eV, it missed the refractive index measured below the gap by 3% on average."}, "notes": ["The 4f electrons of Pm are held in the core, so every transition from or to them is missing, and the real crystal can absorb light below these onsets.", "The onsets share the error of HSE06's gap. In our tests on 80 compounds of Cu or Ag, HSE06 missed the measured gap by 0.35 eV on average, and was usually too narrow.", "The remaining notes are on the crystal's structure and ground state.", "Pm is calculated as trivalent, with its 4f electrons held in the core, so their moment and levels are left out. Its PAW file is pslibrary's, regenerated with an added f projector that was set by agreement with VASP.", "r²SCAN puts Cu's and Ag's filled d levels too high, so such a compound's gap is typically 0.6 to 1.1 eV too narrow, and can close."], "structure": {"cell": {"a": 6.714, "c": 19.502}, "sites": [["Pm", "6c", 0, 0, 0.1665], ["Cu", "18f", -0.0004, 0.3409, 0.3768], ["S", "18f", 0.0007, 0.6703, 0.413]], "relaxed_in": "r²SCAN", "starting_structure": "a calculated one from the Alexandria database"}, "values": {"refractive_index_at_long_wavelengths": 2.89, "electronic_permittivity": 8.35, "refractive_index_at_589_nm": 3.32, "refractive_index_at_589_nm_by_polarisation": {"across c": 3.19, "along c": 3.56}, "birefringence_at_long_wavelengths": 0.185, "birefringence_at_589_nm": 0.365, "abbe_number": null, "onset_of_direct_absorption_at_1_per_μm_eV": 2.46, "onset_above_band_gap_eV": 0.56, "onset_of_direct_absorption_at_10_per_μm_eV": 2.64, "direct_absorption_at_589_nm_per_μm": 0, "efficiency_of_an_ideal_solar_cell_0.5_μm_thick_by_direct_absorption_percent": 10.4}, "ground_state": {"method": "r²SCAN", "program": "our DFT code", "energy_above_hull_meV_per_atom": 16, "magnetic_order_without_4f_moments": "none"}, "notes_on_the_results": {"notes": ["Every transition is moved up by 0.74 eV, which makes the least direct gap 2.32 eV, as in HSE06. The band gap in HSE06 is 1.89 eV, and without phonons nothing is absorbed between the two.", "The transition across r²SCAN's least direct gap, at Γ, is weak: its Kane energy 2|p|²/m is 0.47 eV, as a mean over polarisations (0.71 across c and 0.00 along c). That is summed over the 2 transitions within about 0.03 eV of the lowest. The first transition at that point whose mean Kane energy is 1 eV or more lies 0.21 eV higher.", "Some polarisation reaches 1 per μm at 2.44 eV, and at 2.54 eV all of them do, a spread of 0.10 eV. By axis, it is first reached at 2.54 eV across c and 2.44 eV along c.", "Up to 9 eV, the mean ε₂, smoothed by 0.1 eV, has peaks of 11 at 3.0 eV, 9.0 at 4.5 eV and 6.7 at 6.6 eV.", "The mean index rises by 0.7124 from 656 to 486 nm, for an Abbe number of 3.3, which doesn't count, since the crystal absorbs at or near those wavelengths.", "Sunlight (AM1.5G) offers 17.1 mA/cm² above the band gap of 1.89 eV, of which a film 500 nm thick on a mirror, with no reflection at its front, absorbs 7.2 by direct transitions. With only the radiative loss of a perfect absorber with that gap, a film's efficiency would be 10.4%. With so indirect a gap a real film also absorbs with a phonon's help, as silicon does, and could be far more efficient."]}, "run_times": {"this_property": ["Our DFT code, HSE06 single point (14 atoms, 4×4×4 k-mesh): 60 s on 16 vCPUs (Intel Xeon).", "Our DFT code, r²SCAN single point with independent-particle optics (14 atoms, 81 k-points, 147 bands, k·p interpolation between the k-points): 2.7 min on 4 vCPUs (Intel Xeon).", "Our DFT code, r²SCAN single point with independent-particle optics (14 atoms, 81 k-points, 1 k-point for the optics, 32 empty bands): 32 s on 4 vCPUs (Intel Xeon).", "Together these used 29 vCPU-minutes."]}}